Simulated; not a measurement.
{"formula": "Ni2PtS6", "space_group": "C2/m", "property": "relaxed structure and formation energy", "method": {"name": "r²SCAN+rVV10", "program": "dft", "known_error": "On layered crystals in our tests, it missed measured formation enthalpies by 0.08 eV per atom and volumes by 1.9% on average. Its competing phases and elements may have used one too. Put on one zero, their energies agreed within 0.13 meV per atom in nine of ten, but about one magnetic run in fifty ended in another state."}, "notes": ["A learned potential took the relaxation's first steps, and DFT finished it. No distortion of lower symmetry was looked for, except any that an order of spins or orbitals brings, so the crystal may be unstable against one.", "The values with spin–orbit coupling rest on a further run, with no atom moved. All the others leave it out.", "The hull is built from a list of measured and predicted phases of these elements, in the same method. Most of those were relaxed by a learned potential and then loosely by DFT, which in a few left the potential's cell as it was.", "In our tests the cohesive energies of 22 transition metals missed by 0.4 eV per atom on average, and a compound carries its elements' errors in proportion.", "A label such as S1 counts that element's sites, in the structure's order.", "The formation energy is relative to ferromagnetic fcc Ni, fcc Pt and orthorhombic S₈.", "Our list of phases has no other structure of this formula, so none was compared."], "caution": "Some of these results are doubtful; see the notes after them.", "values": {"formation_energy_eV_per_atom": -0.357, "energy_above_hull_meV_per_atom": 97, "cohesive_energy_eV_per_atom": 4.18, "band_gap_eV": 0.13, "gap_is_direct": false, "least_direct_gap_eV": 0.4, "density_g_per_cm3": 5.16, "volume_Å3_per_atom": 18.04, "magnetic_order": "none", "formation_energy_with_spin_orbit_eV_per_atom": -0.359, "band_gap_with_spin_orbit_eV": 0.14, "least_direct_gap_with_spin_orbit_eV": 0.41, "dimensions_of_bonding": 2, "is_polar": false, "nearest_neighbours_Å": {"Ni–S": 2.24, "Pt–S": 2.37}, "neighbours": {"Ni": "6 S (1 at 2.24, 2 at 2.25 and 3 at 2.27 Å) [NiS₆ octahedron, angles 83 to 97°]", "Pt": "6 S (4 at 2.37 and 2 at 2.38 Å) [PtS₆ octahedron, angles 83 to 97°]", "S1": "2 Ni at 2.27 Å and 1 Pt at 2.38 Å", "S2": "3 Ni (1 at 2.24 and 2 at 2.25 Å)", "S3": "1 Ni at 2.27 Å and 2 Pt at 2.37 Å"}, "shortest_distances_of_other_pairs_Å": {"Ni–Ni": 3.31, "Pt–Pt": 3.38, "Ni–Pt": 3.42}, "lowest_mixture_of_other_formulas": [{"formula": "NiS2", "space_group": "Pa-3", "share_of_atoms": 0.667, "formation_energy_eV_per_atom": -0.46, "structure_is_from": "the Materials Project"}, {"formula": "PtS2", "space_group": "P-3m1", "share_of_atoms": 0.333, "formation_energy_eV_per_atom": -0.444, "structure_is_from": "the Materials Project"}], "energy_above_that_mixture_meV_per_atom": 97}, "structure": {"cell": {"a": 11.087, "b": 3.383, "c": 9.53, "beta": 114.74}, "sites": [["Ni", "4i", 0.3306, 0, 0.662], ["Pt", "2a", 0, 0, 0], ["S", "4i", 0.019, 0, 0.2577], ["S", "4i", 0.3168, 0, 0.421], ["S", "4i", 0.3366, 0, 0.903]], "relaxed_in": "r²SCAN+rVV10", "before_relaxation": {"source": "a calculated one from the Alexandria database", "space_group": "C2/m", "cell": {"a": 12.124, "b": 3.432, "c": 10.017, "beta": 118.38}, "sites": [["Ni", "4i", 0.3307, 0, 0.6621], ["Pt", "2a", 0, 0, 0], ["S", "4i", 0.0277, 0, 0.2528], ["S", "4i", 0.3079, 0, 0.4257], ["S", "4i", 0.3455, 0, 0.8982]]}}, "notes_on_the_results": {"notes": ["With a gap as narrow as this crystal's, r²SCAN+rVV10 can put the wrong valley lowest, as it does in Ge.", "Through its 6 S, Ni shares edges with 4 Ni and 2 Pt. Through its 6 S, Pt shares edges with 4 Ni and 2 Pt.", "The strongest bonds, judged by their lengths, form layers, and the shortest contact between those is S–S at 3.58 Å.", "No lower state came from starting with parallel spins.", "The band gap is indirect, from a point near k = (0.04, 0.07, 0.24) to a point near k = (0, 0.5, 0). The least direct gap lies at a point near k = (0.29, 0, 0.18). Here k is in the reciprocal axes of the conventional cell.", "Spin–orbit coupling changes the gap by at most a third, and on average narrows the direct gaps by under a third of the least one, so the bands are taken not to be inverted by it.", "In r²SCAN+rVV10, a gap as narrow as this crystal's is often half the real one, or less."]}, "run_times": {"relaxation_and_ground_state": ["The learned potential PET-OMat, first guess at the structure, which DFT may not use (9 atoms): 7 s on 4 vCPUs (Intel Xeon).", "r²SCAN+rVV10 single point, 5 runs (9 atoms): from 8 s (100 k-points, light settings) to 15 s (54 k-points, spin-polarised) on 4 vCPUs (AMD EPYC), summing to 56 s.", "r²SCAN+rVV10 single point (9 atoms, 288 k-points): 8 s on 16 vCPUs (AMD EPYC).", "r²SCAN+rVV10 relaxation, 3 runs (9 atoms): from 9 s (108 k-points, 8 steps) to 12 s (135 k-points, 5 steps) on 16 vCPUs (AMD EPYC), summing to 31 s.", "r²SCAN+rVV10 single point with band energies (9 atoms, 144 k-points, bands at 234 k-points): 15 s on 16 vCPUs (AMD EPYC).", "r²SCAN+rVV10 single point with band energies, 2 runs (9 atoms, 144 k-points): 11 s (bands at 30 k-points) and 13 s (bands at 43 k-points) on 4 vCPUs (AMD EPYC).", "r²SCAN+rVV10+SOC single point with band energies, 2 runs (9 atoms, 100 k-points): 12 s (bands at 13 k-points) and 22 s (with a search for the band edges over many further k-points) on 16 vCPUs (AMD EPYC).", "Together these used 29 vCPU-minutes."]}}